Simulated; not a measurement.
{"formula": "Zr2ZnGa3", "space_group": "R-3m", "property": "electric field gradients and quadrupole couplings", "method": {"name": "r²SCAN", "program": "dft", "known_error": "In our tests on 74 crystals, none a known magnet or with a U, 83 quadrupole couplings lay typically 10% from the measured ones, but small ones can be far off, and in four salts with nearly degenerate d orbitals Fe's Mössbauer splittings were mostly 1.6 to 3 times too large."}, "notes": ["The gradients are for atoms at rest. Vzz is the tensor's principal value of largest size. A coupling is the size of eQVzz/h, for the isotope's tabulated quadrupole moment Q (Stone, IAEA, INDC(NDS)-0833, 2021).", "The gradients are those of the magnetic state, whose order, uneven filling of the orbitals or slight distortion can give a site a gradient or an asymmetry that the structure's symmetry forbids. Where it makes a site's atoms differ, the largest is given. An NQR line leaves out the hyperfine field of that order, which would split it."], "caution": "Some of these results are doubtful; see the notes after them.", "values": {"sites": {"Zr": {"Vzz_1e21_V_per_m2": -1.45, "asymmetry": 0.0, "isotope": "91Zr", "quadrupole_coupling_size_MHz": 6.18, "highest_NQR_line_MHz": 1.86}, "Zn": {"Vzz_1e21_V_per_m2": 2.7, "asymmetry": 0.0, "isotope": "67Zn", "quadrupole_coupling_size_MHz": 7.96, "highest_NQR_line_MHz": 2.39}, "Ga": {"Vzz_1e21_V_per_m2": 4.85, "asymmetry": 0.62, "Vzz_axis": "at 43° to its shortest bond (to Zn)", "isotope": "69Ga", "quadrupole_coupling_size_MHz": 20.0, "highest_NQR_line_MHz": 10.6}}}, "structure": {"cell": {"a": 5.258, "c": 12.646}, "sites": [["Zr", "6c", 0, 0, 0.3752], ["Zn", "3a", 0, 0, 0], ["Ga", "9d", 0.5, 0, 0.5]], "relaxed_in": "r²SCAN", "starting_structure": "a guess, made by putting other elements into another crystal's structure, and relaxing or resizing it with learned potentials"}, "ground_state": {"method": "r²SCAN", "program": "dft", "energy_above_hull_meV_per_atom": 53, "magnetic_order": "ferromagnetic", "kind_of_order_is_decided_in_this_method": false}, "notes_on_the_results": {"notes": ["By Löwdin's projections, Ga's p orbital along the axis of Vzz holds 0.74 electrons, and the two across it 0.92 each on average. These counts move charge from anions to cations, so they compare only between sites with like neighbours, and to about 0.03 electron. In our tests an imbalance of under 0.2 electron followed the gradient poorly.", "At Zr and Zn, a coarser mesh of k-points may change the gradient by up to a quarter, or by 0.04 × 10²¹ V/m² where it is small.", "The remaining notes are on the crystal's structure and ground state.", "The magnetic order is undecided, since the lowest states are too close to rank with confidence. DFT often gives a metal weak moments that the real one lacks, so this one's may not be real."]}, "run_times": {"this_property": ["r²SCAN single point with electric field gradients, 2 runs (6 atoms, spin-polarised): 26 s (12×12×12 k-mesh) and 49 s (16×16×16 k-mesh) on 16 vCPUs (AMD EPYC).", "r²SCAN single point (6 atoms, 1,024 k-points, spin-polarised): 63 s on 4 vCPUs (AMD EPYC).", "Together these used 24 vCPU-minutes."]}}